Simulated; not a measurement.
{"formula": "LaGe", "space_group": "Cmcm", "property": "plasma frequency and Fermi velocity", "method": {"name": "r²SCAN", "program": "The DFT code and BoltzTraP2 26.3.1", "known_error": "In our tests on 28 metals, its plasma frequencies missed the measured ones by 13% in the median and were mostly too high, most of all in the magnets Fe and FeSn, at 1.7 and 2.6 times the measured."}, "notes": ["BoltzTraP2 interpolated the bands from 171 irreducible k-points. The sums over the Fermi surface are at 300 K, without spin–orbit coupling. The plasma frequency is Drude's, unscreened. All electrons are taken to have one mean free path λ, which isn't calculated. Correlations that make electrons heavier are left out."], "structure": {"cell": {"a": 4.582, "b": 13.891, "c": 6.772}, "sites": [["La", "4c", 0, 0.0466, 0.25], ["La", "4c", 0, 0.7737, 0.25], ["Ge", "8f", 0, 0.4004, 0.0568]], "relaxed_in": "r²SCAN", "starting_structure": "a measured one from the Crystallography Open Database"}, "values": {"plasma_frequency_eV": 2.93, "rms_fermi_velocity_1e5_m_per_s": 3.76, "resistivity_times_mean_free_path_1e-16_ohm_m2": 22.3, "lowest_plasma_frequency_eV": 2.46, "highest_plasma_frequency_eV": 3.26, "resistivity_times_mean_free_path_along_best_axis_1e-16_ohm_m2": 18.8, "resistivity_times_mean_free_path_along_worst_axis_1e-16_ohm_m2": 27.9}, "ground_state": {"method": "r²SCAN", "program": "dft", "energy_above_hull_meV_per_atom": 0, "magnetic_order": "none"}, "notes_on_the_results": {"notes": ["The plasma frequency is 3.26 eV along b, 3.02 along c and 2.46 along a, with a root mean square of 2.93.", "The resistivity times λ is 18.8 × 10⁻¹⁶ Ω m² along b, 22.0 along c and 27.9 along a, with a harmonic mean of 22.3."]}, "run_times": {"this_property": ["r²SCAN single point with band energies (8 atoms, 192 k-points, bands at 70 k-points): 37 s on 4 vCPUs (AMD EPYC).", "r²SCAN single point with band energies, 2 runs (8 atoms, 192 k-points): 13 s (bands at 171 k-points) and 18 s (bands at 320 k-points) on 16 vCPUs (Intel Xeon).", "BoltzTraP2, band interpolation and Boltzmann transport, 2 runs (8 atoms): 3 s (4 bands, 70 irreducible k-points) and 3 s (5 bands, 171 irreducible k-points) on 4 vCPUs (AMD EPYC).", "Together these used 11 vCPU-minutes."]}}